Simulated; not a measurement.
{"formula": "Rb2KNpO5", "space_group": "Immm", "property": "electric field gradients and quadrupole couplings", "method": {"name": "r²SCAN", "program": "dft", "known_error": "In our tests on 74 crystals, 83 quadrupole couplings of various elements lay typically 10% from the measured ones, and within 25% four times in five, though small ones can be far off."}, "notes": ["The gradients are for atoms at rest. Vzz is the tensor's principal value of largest size. A coupling is the size of eQVzz/h, for the isotope's tabulated quadrupole moment Q (Stone, IAEA, INDC(NDS)-0833, 2021). A site's number counts its element's sites in the structure's order. The gradients are calculated with harder PAW data than usual, which can change the gradients at elements other than Np by about a tenth.", "Spin–orbit coupling is left out, which can move the gradients at and beside Np. In our tests it moved some heavy elements' by next to nothing, and Bi's in Bi₂Se₃ by over half.", "The remaining notes are on the crystal's structure and ground state.", "Where empty 5f levels set the gap, that in r²SCAN can be far narrower than a hybrid functional's, and we haven't tested it against measurement.", "With spin–orbit coupling a gap in r²SCAN is usually too narrow, so it needn't be nearer the real one than the gap without."], "structure": {"cell": {"a": 4.324, "b": 6.222, "c": 13.013}, "sites": [["Rb", "4i", 0, 0, 0.276], ["K", "2b", 0, 0.5, 0.5], ["Np", "2d", 0.5, 0, 0.5], ["O", "2c", 0.5, 0.5, 0], ["O", "8l", 0, 0.2803, 0.1066]], "relaxed_in": "r²SCAN", "starting_structure": "a calculated one from the Alexandria database"}, "values": {"sites": {"Rb": {"Vzz_1e21_V_per_m2": -8.11, "asymmetry": 0.07, "isotope": "87Rb", "quadrupole_coupling_size_MHz": 26.2, "highest_NQR_line_MHz": 13.1}, "K": {"Vzz_1e21_V_per_m2": 2.75, "asymmetry": 0.02, "isotope": "39K", "quadrupole_coupling_size_MHz": 4.01, "highest_NQR_line_MHz": 2.0}, "Np": {"Vzz_1e21_V_per_m2": -48.2, "asymmetry": 0.08, "Vzz_axis": "along a (towards a neighbouring O)"}, "O1": {"Vzz_1e21_V_per_m2": 3.77, "asymmetry": 0.33, "isotope": "17O", "quadrupole_coupling_size_MHz": 2.33, "highest_NQR_line_MHz": 0.686}, "O2": {"Vzz_1e21_V_per_m2": 3.3, "asymmetry": 0.7, "isotope": "17O", "quadrupole_coupling_size_MHz": 2.04, "highest_NQR_line_MHz": 0.567}}}, "ground_state": {"method": "r²SCAN", "program": "dft", "energy_above_hull_meV_per_atom": 14, "magnetic_order": "none"}, "run_times": {"this_property": ["r²SCAN single point with electric field gradients (9 atoms, 240 k-points, 800 eV cutoff): 42 s on 4 vCPUs (Intel Xeon)."]}}